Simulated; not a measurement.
{"formula": "ScPtGe", "space_group": "P-62m", "property": "electric field gradients and quadrupole couplings", "method": {"name": "r²SCAN", "program": "dft", "known_error": "These runs use's own PAW data, which differ from the ground state's."}, "notes": ["The gradients are for atoms at rest. Vzz is the tensor's principal value of largest size. A coupling is the size of eQVzz/h, for the isotope's tabulated quadrupole moment Q (Stone, IAEA, INDC(NDS)-0833, 2021). A site's number counts its element's sites in the structure's order.", "Spin–orbit coupling is left out, which can move the gradients at and beside Pt. In our tests it moved some heavy elements' by next to nothing, and Bi's in Bi₂Se₃ by over half."], "caution": "Some of these results are doubtful; see the notes after them.", "values": {"sites": {"Sc": {"Vzz_1e21_V_per_m2": -1.85, "asymmetry": 0.48, "isotope": "45Sc", "quadrupole_coupling_size_MHz": 9.83, "highest_NQR_line_MHz": 2.06}, "Pt1": {"Vzz_1e21_V_per_m2": 7.07, "asymmetry": 0.0, "Vzz_axis": "along c"}, "Pt2": {"Vzz_1e21_V_per_m2": 29.3, "asymmetry": 0.0, "Vzz_axis": "along c"}, "Ge": {"Vzz_1e21_V_per_m2": 4.33, "asymmetry": 0.82, "isotope": "73Ge", "quadrupole_coupling_size_MHz": 20.5, "highest_NQR_line_MHz": 3.23}}}, "structure": {"cell": {"a": 6.993, "c": 3.682}, "sites": [["Sc", "3f", 0.3974, 0, 0], ["Pt", "1a", 0, 0, 0], ["Pt", "2d", "1/3", "2/3", 0.5], ["Ge", "3g", 0.7349, 0, 0.5]], "relaxed_in": "r²SCAN", "starting_structure": "a calculated one from the Open Quantum Materials Database"}, "ground_state": {"method": "r²SCAN", "program": "dft", "energy_above_hull_meV_per_atom": 48, "magnetic_order": "none"}, "notes_on_the_results": {"notes": ["By Löwdin's projections in the DFT code, Pt1's d orbitals hold 8.85 electrons, and dxy + dx²−y² − (dxz + dyz)/2 − dz² is +0.09, with z along the axis of Vzz; Pt2's d orbitals hold 9.00 electrons, and dxy + dx²−y² − (dxz + dyz)/2 − dz² is −0.04, with z along the axis of Vzz. These counts move charge from anions to cations, so they compare only between sites with like neighbours, and to about 0.03 electron. A positive imbalance makes Vzz more positive, but uneven p orbitals, which aren't counted, often outweigh it.", "The gradient at Pt1 and Pt2 is what is left of large parts that cancel.", "At Sc and Ge, a coarser mesh of k-points may change the gradient by up to a quarter, or by 0.04 × 10²¹ V/m² where it is small.", "We haven't compared a gradient at Pt1 and Pt2 with measurement, so the known error doesn't cover it.", "Where the asymmetry is near 1, Vzz's sign and axis say little.", "The remaining notes are on the crystal's structure and ground state.", "The crystal lies 48 meV per atom above another structure of this formula, one from the Materials Project in space group Pnma."]}, "run_times": {"this_property": ["r²SCAN single point with electric field gradients (9 atoms, 3,168 k-points): 2.7 min on 4 vCPUs (Intel Xeon).", "r²SCAN single point with electric field gradients on a coarser k-mesh as a check (9 atoms, 1,377 k-points): 1.9 min on 4 vCPUs (Intel Xeon).", "r²SCAN single point (9 atoms, 686 k-points): 38 s on 4 vCPUs (Intel Xeon).", "Together these used 21 vCPU-minutes."]}}